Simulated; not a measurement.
{"formula": "Ca4Bi6O13", "space_group": "Amm2", "property": "lattice thermal conductivity", "of": {"temperature_K": 300}, "method": {"name": "the phonons' Boltzmann equation by relaxation times, with three-phonon and isotope scattering, and wave-like tunnelling between branches, on forces from r²SCAN", "program": "The DFT code and phono3py 4.13, with our own scripts for the force constants", "known_error": "In our tests near 300 K, some in PBEsol, crystals that were too anharmonic for this method or had imaginary modes came out at 0.3 to 4 times the measured value."}, "notes": ["The crystal is taken as perfectly ordered, and any mixing of its elements on one kind of site, as in a solid solution, would usually lower the conductivity, and greatly if their masses differ widely.", "An element's sites are numbered in the order in which the structure lists them.", "Wavevectors q are in the reciprocal axes of the conventional cell.", "The vibrations are calculated without spin–orbit coupling, which can shift them with such heavy atoms.", "The remaining notes are on the crystal's structure and ground state.", "With spin–orbit coupling a gap in r²SCAN is usually too narrow, so it needn't be nearer the real one than the gap without."], "caution": "Some of these results are doubtful; see the notes after them.", "values": {"conductivity_W_per_m_K": null}, "structure": {"cell": {"a": 7.229, "b": 17.476, "c": 5.935}, "sites": [["Ca", "8f", 0.2469, 0.2147, 0], ["Bi", "4c", 0.2722, 0, 0.0705], ["Bi", "4d", 0, 0.1118, 0.5495], ["Bi", "4e", 0.5, 0.1137, 0.5578], ["O", "2a", 0, 0, 0.1677], ["O", "4d", 0, 0.217, 0.7157], ["O", "4e", 0.5, 0.2203, 0.7059], ["O", "8f", 0.2432, 0.1536, 0.3559], ["O", "8f", 0.267, 0.0895, 0.84]], "relaxed_in": "r²SCAN", "starting_structure": "a calculated one from the Alexandria database"}, "ground_state": {"method": "r²SCAN", "program": "dft", "energy_above_hull_meV_per_atom": 4, "magnetic_order": "none"}, "notes_on_the_results": {"notes": ["The conductivity isn't settled, since the fitted force constants give imaginary phonons, among them one of 3i cm⁻¹ at q = (1/5, 1, 0) (in the Brillouin zone of Amm2), with 51% of its kinetic energy on O (22% on O5 and 17% on O1) and 40% on Bi (25% on Bi1 and 10% on Bi3), which may be the fit's error or a real instability.", "With the imaginary modes simply left out, phono3py gives 1.4 W/(m K) at 300 K, as a mean over directions, with principal values from 0.81 to 2.3. That is by relaxation times and tunnelling, and without four-phonon scattering. It may be far off, and counts as no value. In our test in DFT, five real crystals with modes of up to 110i cm⁻¹ came out at 0.3 to 1.9 times their measured conductivities.", "A separate calculation of its harmonic spectrum, by frozen waves, found no imaginary mode at its own wavevectors.", "The remaining notes are on the crystal's structure and ground state.", "Without spin–orbit coupling, a wide gap in r²SCAN of an oxide of Bi is typically within about 10% of the measured edge of absorption."]}, "run_times": {"this_property": ["Drawing of randomly displaced supercells: 2 s on 4 vCPUs (Intel Xeon).", "r²SCAN single point, 60 runs: from 8 s (92 atoms, 2 k-points) to 30 s (115 atoms, 6 k-points) on 16 vCPUs (AMD EPYC), summing to 16 min.", "r²SCAN single point, 14 runs: from 13 s (69 atoms, 2 k-points) to 25 s (115 atoms, 1 k-point) on 4 vCPUs (AMD EPYC), summing to 4.3 min.", "r²SCAN DFPT permittivity and Born charges with their ground state (23 atoms, 48 k-points, 162-point k-mesh for the density and further k-points of its own for the field's response): 84 s on 16 vCPUs (AMD EPYC).", "phono3py, harmonic phonons, after a fit of force constants to given forces (23 atoms, 294 q-points): 2.6 min on 16 vCPUs (AMD EPYC).", "phono3py, phonon Boltzmann transport by relaxation times with three-phonon scattering, after a fit of force constants to given forces (23 atoms, 294 q-points): 4.5 min on 16 vCPUs (AMD EPYC).", "Together these used 6.9 vCPU-hours."]}}